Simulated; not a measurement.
{"formula": "Y(HSO4)3·H2O", "space_group": "P-1", "property": "band gap under pressure", "method": {"name": "r²SCAN, from cells of slightly less and more volume with the shape and atoms relaxed, at 0 K", "program": "dft", "known_error": "In our tests of r²SCAN on nine mostly stiff crystals without moments, the gap's dE/d ln V was on average 1.0 eV from the measured one and its dE/dP 7 meV per GPa, though a soft crystal's error per GPa can be many times that."}, "notes": ["The remaining notes are on the crystal's structure and ground state.", "The gap in r²SCAN is typically 20 to 30% too narrow, by our tests."], "caution": "Some of these results are doubtful; see the notes after them.", "structure": {"cell": {"a": 6.814, "b": 7.943, "c": 9.605, "alpha": 81.01, "beta": 77.44, "gamma": 77.7}, "sites": [["Y", "2i", 0.1342, 0.1831, 0.1959], ["H", "2i", 0.0575, 0.2602, 0.6933], ["H", "2i", 0.2127, 0.4388, 0.3638], ["H", "2i", 0.4047, 0.2917, 0.3695], ["H", "2i", 0.428, 0.6346, 0.1168], ["H", "2i", 0.5023, 0.6435, 0.3939], ["S", "2i", 0.1969, 0.3848, 0.8175], ["S", "2i", 0.2148, 0.7983, 0.4525], ["S", "2i", 0.305, 0.8307, 0.9623], ["O", "2i", 0.0534, 0.5336, 0.7681], ["O", "2i", 0.1063, 0.8557, 0.5889], ["O", "2i", 0.1172, 0.6806, 0.3988], ["O", "2i", 0.1574, 0.3388, 0.9717], ["O", "2i", 0.175, 0.2294, 0.7461], ["O", "2i", 0.1874, 0.8134, 0.8579], ["O", "2i", 0.1947, 0.9573, 0.06], ["O", "2i", 0.2673, 0.9399, 0.3441], ["O", "2i", 0.2751, 0.3233, 0.3378], ["O", "2i", 0.3275, 0.6489, 0.0526], ["O", "2i", 0.4113, 0.4051, 0.7663], ["O", "2i", 0.422, 0.6879, 0.4863], ["O", "2i", 0.4912, 0.1376, 0.1041]], "relaxed_in": "r²SCAN", "starting_structure": "a calculated one from the Materials Project"}, "values": {"gap_slope_with_pressure_meV_per_GPa": null, "gap_slope_with_log_volume_eV": null, "least_direct_gap_slope_with_log_volume_eV": null, "hydrostatic_bulk_modulus_GPa": null}, "ground_state": {"method": "r²SCAN", "program": "dft", "energy_above_hull_meV_per_atom": 0, "band_gap_eV": 6.45, "magnetic_order": "none"}, "notes_on_the_results": {"notes": ["Under pressure the structure rearranges, with atoms moving by up to 0.13 Å, so the numbers that follow may be far off, and don't count as results. With 2% less and more volume (steps of 0.02 in ln V), and the shape and atoms relaxed, the pressure changes by +0.45 and −0.41 GPa, which is a bulk modulus of 21.4 GPa. Each 1% of volume changes a by 0.14%, b by 0.63% and c by 0.30%, and the angles too. The r²SCAN gap changes by +44 meV when squeezed and by −43 meV when stretched, so dE/d ln V is −2.20 eV and dE/dP is 102.7 meV per GPa. The least direct gap changes by +48 meV when squeezed and by −48 meV when stretched, so its dE/d ln V is −2.40 eV and its dE/dP is 112.3 meV per GPa."]}, "run_times": {"this_property": ["r²SCAN relaxation in a fixed cell, 11 runs (44 atoms, 90 k-points): from 62 s (5 steps) to 2.1 min (9 steps) on 16 vCPUs (AMD EPYC), summing to 16 min.", "r²SCAN single point with band energies, 3 runs (44 atoms): from 12 s (24 k-points, bands at 54 k-points) to 26 s (18 k-points, bands at 81 k-points) on 16 vCPUs (AMD EPYC), summing to 53 s.", "Together these used 4.6 vCPU-hours."]}}